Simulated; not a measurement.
{"formula": "CrB2", "space_group": "P6/mmm", "property": "sound speeds, the Debye temperature, and rough estimates of the thermal conductivity", "method": {"name": "Christoffel's equation for sound, starting from the crystal as relaxed in vdW-DF3-opt2", "program": "VASP 6.6.1", "run_in": "vdW-DF3-opt2", "by_quantity": ["Debye temperature, longitudinal speed of sound, transverse speed of sound: vdW-DF3-opt2, from the elastic constants"], "in_general": "The elastic constants, from strained cells in the ground state's own method, give the speeds and the Debye temperature. Cahill's model gives the conductivity of a glass, and Slack's formula a rough one for the crystal, with no scattering calculated and the anharmonicity guessed from Poisson's ratio. In our test on 51 measured crystals, with r²SCAN's elastic constants, Slack's was typically off by a factor of 2.6, either way. The ground state's own program gives the stresses. Our own scripts fit the elastic constants to them, and apply the published formulas."}, "structure": {"cell": {"a": 2.945, "c": 3.033}, "sites": [["Cr", "1a", 0, 0, 0], ["B", "2d", "1/3", "2/3", 0.5]], "relaxed_in": "vdW-DF3-opt2", "starting_structure": "a measured one from the Crystallography Open Database"}, "values": {"longitudinal_sound_speed_of_a_polycrystal_in_km/s": 9.89, "shear_sound_speed_of_a_polycrystal_in_km/s": 6.0, "Debye_mean_of_the_sound_speeds_in_km/s": 6.59, "highest_sound_speed_in_any_direction_in_km/s": 10.75, "lowest_sound_speed_in_any_direction_in_km/s": 5.38, "acoustic_impedance_of_a_polycrystal_in_MRayl": 53.0, "Debye_temperature_from_the_elastic_constants_in_K": 998, "least_lattice_thermal_conductivity_at_300_K_by_Cahill's_model_in_W/(m_K)": 1.87, "lattice_thermal_conductivity_at_300_K_by_Slack's_formula_in_W/(m_K)": null}, "notes_on_the_results": {"notes": ["Sound, from the elastic constants by VASP's vdW-DF3-opt2: in a polycrystal 9.89 km/s lengthwise and 6.00 in shear, from a bulk modulus of 267 GPa, a shear modulus of 193 GPa and a density of 5.36 g/cm³. Its acoustic impedance is 53.0 MRayl.", "The three waves' speeds in km/s are 10.75, 6.65 and 5.38 along a; 9.13, 5.38 and 5.38 along c. Over all directions they range from 5.38 to 10.75.", "Debye temperature: 998 K, from a mean speed of 6.59 km/s, which is over the single crystal's directions and weights the slowest waves most.", "Cahill's model gives 1.87 W/(m K) at 300 K for the conductivity that its lattice would have as a glass, which is roughly the least that it could have.", "In vdW-DF3-opt2 it is a metal, whose electrons carry and scatter heat, so Slack's estimate is left out."]}, "run_times": {"this_calculation": ["The learned potential PET-OMat, finite-difference Hessian to precondition DFT's relaxation, 7 runs (12 atoms): 10 to 11 s each on 4 vCPUs (AMD EPYC), summing to 72 s.", "VASP, vdW-DF3-opt2 relaxation in a fixed cell for the elastic constants, 7 runs (12 atoms, 2,090 k-points, spin-polarised): from 16 min (2 steps) to 38 min (3 steps) on 16 vCPUs, summing to 3.8 h.", "Together these used 61 vCPU-hours."]}}